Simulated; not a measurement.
{"material": "amorphous SiO₂/largely crystalline HfO₂ with an oxide layer of 50% W and 50% Yb, at 10.9×10¹⁴ cations/cm²", "family": "thinner and thicker dipole layers between amorphous silica and largely crystalline hafnia", "design": {"dopant": "Yb", "codopant": "W", "share": 50, "cations": 12}, "added_cations_1e14_per_cm2": {"W": 5.44, "Yb": 5.44}, "method": "Learned potentials made this structure. NEP89 quenched the two films, and PET-MAD relaxed them, and then, with every mass set to 25 u, melted the middle of the stack at 5000 K, held it at 3200 K for 4.5 ps, cooled it to 1400 K in 9 ps and then to 100 K, and relaxed it. r²SCAN in VASP at 420 eV (PAW, Γ point, dipole correction) then relaxed it for up to 12 steps, towards 0.12 eV/Å. Atoms tagged 0 stayed where the potentials put them, and those tagged 2 moved as one body. A threshold shift is the vacuum step of a blank, which is the same stack with a layer of HfO₂, less this stack's. The learned potential is poor for open 4f shells, so it melted Lu in place of Yb, and only the DFT relaxation tells the two apart. There Yb is trivalent, with its 4f electrons held in the core, so their levels are left out of the gap. Our DFT code has no PAW file of Eu, Gd or Yb with 4f in the core, so VASP calculated these cells. The undoped ones are our DFT code's. The blank's layer has as many cations as this one. What HSE06 adds to the blank is taken from a blank with eight. No cell was tested for whether bonds still join the silica to the hafnia.", "check_against_measurements": "At this dose the method failed its check. With La, Al and Y, mean shifts from the blank were 0.37 V off, where predicting no shift gives 0.29, though the three came out in the measured order. From the stack with no layer, which wasn't the check's zero, they were 0.20 V off. The measured values were interpolated or scaled from other doses, and the other elements and quantities are unchecked at this one. No measured shift was compared for W. No measured shift was compared for Yb.", "limits": "There is no silicon channel, gate metal or fixed charge, and the layer was put at the interface by hand. The potentials have no explicit long-range electrostatics. PET-MAD's energies favour large dipoles more than r²SCAN's do, so it probably exaggerates differences between layers. The slab's free faces can set its gap. The melt's height is fixed by an assumed volume for each oxide, which the added thickness mostly repeats.", "note": "This is one small glass. Its step scatters from glass to glass by 0.6 to 1.2 V, depending on the layer, so only the mean of many is a prediction. A state's shares are of its weight inside VASP's PAW spheres, and another division would give other shares.", "zero_of_the_shifts": "The blank only adds HfO₂ to HfO₂, which should shift nothing, yet its vacuum step lies 0.41 ± 0.05 V from that of the stack with no layer, for an unknown cause. So the zero of these shifts is unsure by about that much, and those from the blank were mostly more negative than the measured ones. This layer's mean shift is negative from the blank and positive from the stack with no layer, so the calculation doesn't show which way it moves a threshold.", "threshold_shift_of_all_cells_V": {"mean": -0.281, "standard_error": 0.092, "cells": 128, "mean_from_the_stack_with_no_layer": 0.129}, "r2SCAN": {"vacuum_step_hafnia_less_silica_eV": -0.839, "slab_gap_eV": 2.922, "highest_filled_state_shares": {"Si": 0.0, "O": 0.87, "Hf": 0.01, "Yb": 0.11, "W": 0.01}, "lowest_empty_state_shares": {"Si": 0.0, "O": 0.22, "Hf": 0.09, "Yb": 0.0, "W": 0.69}, "threshold_shift_V": -1.074, "largest_force_left_eV_per_angstrom": 0.576, "dopants": {"W": {"effective_coordination_number": 4.65, "oxygen_bond_angstrom": 1.857, "share_of_its_oxygens_on_Si": 0.0, "share_of_its_oxygens_on_Hf": 0.59}, "Yb": {"effective_coordination_number": 4.5, "oxygen_bond_angstrom": 2.166, "share_of_its_oxygens_on_Si": 0.42, "share_of_its_oxygens_on_Hf": 0.17}}, "Si_O_Si_bridges": 44, "oxygens_on_one_Si": 8, "O_O_bonds": 0}, "structure_from_the_learned_potentials": {"cell_angstrom": [10.5, 10.5, 32.0], "elements": "Si O Si O O O O O O Si O O O O Si Si O Si O Si O O O O Si O Si Si O O Si O O Si Si Si O O O Si O Si O O O Si Si Si Si O O O O O O O O O O O Si Si O O Si O O Si O O O O O O O Hf Hf O O Hf O O O Hf O O Hf O Hf O O Hf O Hf O O Hf Hf O O Hf O O Hf O O O O Hf Hf Hf O O O O O Hf O Hf O O O O O O O O Hf Hf O O O Hf Hf Hf O O O O O O Hf Hf O Yb O O O O Yb O W O O O O W O O W O O O O Yb O O W O O W O Yb O W O O O Yb Yb O O O", "tags": "000101000011010100011110011110011111011001010010000110010001110111100011112121111121212121212111112212112121222211122122222112111221221212221222111111111111111111111111111111111111111", "positions_angstrom": [[9.522, 5.212, 6.635], [1.116, 10.161, 7.846], [8.882, 2.516, 6.629], [1.928, 7.956, 14.222], [2.77, 6.05, 5.803], [9.0, 0.553, 10.985], [8.828, 3.955, 5.852], [6.67, 3.954, 9.201], [2.35, 8.626, 5.921], [1.227, 9.735, 6.256], [1.183, 6.108, 12.473], [9.202, 5.252, 12.695], [7.623, 1.512, 6.362], [4.49, 8.175, 10.403], [9.323, 7.994, 6.575], [3.414, 4.356, 9.379], [2.025, 3.406, 5.541], [4.542, 7.228, 9.086], [2.175, 1.933, 7.591], [3.168, 0.4, 11.193], [6.614, 10.164, 10.663], [0.731, 1.764, 9.738], [2.092, 1.455, 11.829], [5.944, 7.46, 8.267], [6.15, 8.318, 6.887], [4.575, 0.84, 11.776], [10.151, 6.435, 12.142], [10.067, 7.911, 9.671], [2.946, 0.348, 9.611], [8.635, 5.38, 8.003], [1.447, 2.0, 6.134], [4.491, 9.971, 15.036], [6.521, 2.218, 11.083], [5.863, 9.652, 14.167], [9.209, 3.744, 12.068], [1.324, 2.686, 10.962], [1.71, 0.561, 5.413], [4.334, 3.071, 9.73], [5.38, 8.768, 12.871], [3.375, 7.465, 6.371], [9.518, 6.581, 5.793], [6.19, 0.783, 11.762], [7.717, 8.217, 6.467], [4.244, 5.724, 9.686], [3.365, 7.484, 7.997], [2.111, 4.739, 6.517], [2.337, 6.515, 13.547], [8.258, 4.146, 8.978], [6.875, 0.624, 7.528], [3.033, 4.495, 7.812], [9.944, 7.774, 8.081], [6.635, 0.454, 13.317], [0.256, 3.219, 11.987], [5.924, 9.937, 6.98], [8.842, 2.826, 8.226], [0.748, 8.817, 10.268], [4.935, 7.755, 5.916], [0.576, 4.932, 7.015], [10.242, 9.147, 5.887], [10.011, 6.522, 10.512], [8.102, 10.16, 9.997], [5.877, 2.662, 9.655], [5.98, 1.523, 8.52], [8.687, 8.654, 10.213], [4.13, 8.26, 11.98], [8.802, 4.0, 10.501], [7.207, 6.662, 17.232], [1.67, 0.915, 8.744], [10.326, 1.927, 6.257], [8.086, 10.448, 8.373], [2.144, 3.946, 10.334], [2.935, 9.491, 12.045], [3.143, 4.008, 20.668], [5.072, 2.594, 15.3], [1.404, 4.734, 26.582], [1.64, 3.657, 19.318], [8.409, 6.179, 25.052], [6.722, 3.958, 21.093], [2.201, 0.19, 18.408], [6.484, 2.388, 22.445], [9.044, 3.756, 22.172], [1.446, 1.156, 22.962], [6.652, 2.343, 24.576], [1.451, 0.148, 20.377], [1.397, 2.29, 26.52], [3.024, 7.746, 17.936], [3.152, 3.586, 26.159], [4.968, 8.742, 22.47], [6.654, 3.593, 26.163], [10.019, 0.06, 21.301], [4.907, 9.985, 26.579], [2.814, 2.679, 22.351], [10.15, 7.586, 24.561], [3.153, 7.609, 22.408], [1.453, 6.476, 22.842], [8.285, 1.255, 22.893], [10.211, 5.442, 22.475], [3.835, 9.806, 17.346], [6.657, 10.313, 24.766], [8.409, 9.991, 26.577], [4.585, 10.352, 21.336], [3.157, 5.057, 24.767], [3.631, 6.773, 20.64], [6.737, 7.562, 22.446], [10.153, 10.312, 24.755], [7.244, 3.837, 16.333], [3.151, 2.336, 24.571], [2.528, 9.304, 21.571], [4.907, 0.928, 25.057], [10.156, 8.84, 26.145], [1.404, 0.924, 25.044], [10.145, 2.34, 24.565], [0.042, 10.334, 13.941], [1.352, 5.7, 19.206], [0.73, 8.55, 19.386], [8.405, 2.298, 26.528], [4.907, 6.176, 25.055], [7.969, 9.86, 19.181], [3.158, 8.838, 26.149], [6.667, 7.591, 24.57], [3.16, 7.584, 24.566], [3.158, 10.309, 24.758], [4.901, 4.737, 26.587], [1.056, 3.794, 22.61], [7.679, 4.64, 18.841], [1.406, 7.543, 26.514], [4.927, 1.094, 22.968], [10.191, 2.052, 22.369], [4.932, 7.499, 19.217], [8.416, 7.547, 26.527], [6.656, 5.064, 24.773], [2.542, 5.339, 14.575], [8.404, 0.932, 25.05], [1.406, 6.171, 25.048], [4.911, 4.998, 21.083], [4.899, 2.294, 26.532], [8.565, 2.036, 20.43], [4.912, 7.544, 26.525], [8.406, 4.741, 26.584], [10.155, 5.058, 24.763], [4.718, 3.546, 22.538], [6.662, 8.841, 26.155], [10.152, 3.587, 26.155], [1.407, 9.985, 26.569], [3.124, 3.682, 15.668], [5.694, 3.181, 18.084], [6.328, 7.034, 20.574], [9.694, 9.536, 16.682], [5.107, 0.789, 17.387], [2.457, 0.096, 14.238], [7.082, 9.08, 15.044], [8.202, 0.126, 20.751], [2.46, 1.961, 14.793], [8.386, 6.369, 22.946], [1.01, 2.16, 20.651], [8.546, 2.738, 13.126], [0.474, 0.262, 17.216], [5.406, 8.503, 17.46], [3.622, 6.878, 12.584], [6.107, 2.162, 16.638], [4.908, 5.203, 16.283], [1.879, 9.813, 16.197], [10.076, 3.614, 19.068], [9.525, 5.604, 20.606], [8.95, 1.318, 14.549], [6.394, 0.876, 20.953], [0.384, 7.137, 16.872], [6.299, 5.08, 17.339], [7.566, 1.126, 16.186], [3.218, 1.223, 20.897], [1.338, 7.252, 18.358], [5.144, 5.479, 18.904], [0.062, 8.347, 14.946], [7.706, 9.232, 21.822], [8.673, 4.012, 20.129], [4.975, 6.235, 22.827], [4.417, 9.493, 19.507], [9.773, 7.833, 12.931], [7.446, 8.847, 17.085], [10.275, 9.698, 11.88], [10.496, 1.613, 16.201], [2.346, 3.349, 17.613], [10.37, 0.643, 18.822]]}, "structure_after_r2SCAN": {"cell_angstrom": [10.5, 10.5, 32.0], "elements": "Si O Si O O O O O O Si O O O O Si Si O Si O Si O O O O Si O Si Si O O Si O O Si Si Si O O O Si O Si O O O Si Si Si Si O O O O O O O O O O O Si Si O O Si O O Si O O O O O O O Hf Hf O O Hf O O O Hf O O Hf O Hf O O Hf O Hf O O Hf Hf O O Hf O O Hf O O O O Hf Hf Hf O O O O O Hf O Hf O O O O O O O O Hf Hf O O O Hf Hf Hf O O O O O O Hf Hf O Yb O O O O Yb O W O O O O W O O W O O O O Yb O O W O O W O Yb O W O O O Yb Yb O O O", "tags": "000101000011010100011110011110011111011001010010000110010001110111100011112121111121212121212111112212112121222211122122222112111221221212221222111111111111111111111111111111111111111", "positions_angstrom": [[9.522, 5.212, 6.635], [1.116, 10.161, 7.846], [8.882, 2.516, 6.629], [1.93, 8.006, 14.212], [2.77, 6.05, 5.803], [8.958, 0.6, 10.993], [8.828, 3.955, 5.852], [6.67, 3.954, 9.201], [2.35, 8.626, 5.921], [1.227, 9.735, 6.256], [1.21, 6.239, 12.384], [9.233, 5.356, 12.691], [7.623, 1.512, 6.362], [4.487, 8.2, 10.384], [9.323, 7.994, 6.575], [3.404, 4.369, 9.378], [2.025, 3.406, 5.541], [4.542, 7.228, 9.086], [2.175, 1.933, 7.591], [3.186, 0.436, 11.186], [6.579, 10.207, 10.625], [0.73, 1.737, 9.768], [2.106, 1.5, 11.856], [5.944, 7.46, 8.267], [6.15, 8.318, 6.887], [4.57, 0.915, 11.78], [10.165, 6.55, 12.126], [10.069, 7.952, 9.66], [2.959, 0.398, 9.611], [8.635, 5.38, 8.003], [1.447, 2.0, 6.134], [4.481, 10.202, 14.892], [6.515, 2.272, 11.047], [5.857, 9.8, 14.09], [9.198, 3.849, 12.07], [1.299, 2.717, 10.965], [1.71, 0.561, 5.413], [4.314, 3.077, 9.709], [5.404, 8.856, 12.827], [3.375, 7.465, 6.371], [9.518, 6.581, 5.793], [6.185, 0.851, 11.712], [7.717, 8.217, 6.467], [4.236, 5.731, 9.69], [3.365, 7.484, 7.997], [2.111, 4.739, 6.517], [2.334, 6.582, 13.512], [8.258, 4.146, 8.978], [6.875, 0.624, 7.528], [3.033, 4.495, 7.812], [9.944, 7.774, 8.081], [6.652, 0.569, 13.244], [0.232, 3.25, 11.987], [5.924, 9.937, 6.98], [8.842, 2.826, 8.226], [0.772, 8.855, 10.21], [4.935, 7.755, 5.916], [0.576, 4.932, 7.015], [10.242, 9.147, 5.887], [9.999, 6.57, 10.493], [8.084, 10.187, 10.0], [5.856, 2.68, 9.625], [5.98, 1.523, 8.52], [8.698, 8.7, 10.206], [4.147, 8.307, 11.97], [8.816, 4.061, 10.493], [7.187, 7.141, 17.029], [1.67, 0.915, 8.744], [10.326, 1.927, 6.257], [8.086, 10.448, 8.373], [2.122, 3.958, 10.32], [2.95, 9.536, 12.018], [3.007, 4.591, 20.44], [5.197, 2.922, 14.782], [1.196, 5.382, 26.3], [1.415, 4.295, 19.183], [8.202, 6.827, 24.77], [6.514, 4.538, 20.887], [2.138, 0.781, 18.097], [6.268, 2.983, 22.194], [8.888, 4.369, 21.912], [1.264, 1.801, 22.702], [6.445, 2.992, 24.294], [1.308, 0.742, 20.055], [1.19, 2.939, 26.237], [2.98, 8.227, 17.782], [2.945, 4.235, 25.876], [4.791, 9.342, 22.171], [6.446, 4.242, 25.88], [9.88, 0.658, 21.026], [4.7, 10.633, 26.297], [2.659, 3.276, 22.093], [9.943, 8.234, 24.279], [2.965, 8.219, 22.141], [1.246, 7.115, 22.562], [8.102, 1.857, 22.606], [10.004, 6.077, 22.189], [3.809, 10.399, 17.138], [6.45, 10.961, 24.483], [8.202, 10.639, 26.294], [4.394, 10.951, 21.068], [2.95, 5.706, 24.485], [3.475, 7.361, 20.404], [6.542, 8.155, 22.196], [9.946, 10.961, 24.473], [7.2, 4.269, 16.157], [2.944, 2.984, 24.289], [2.367, 9.912, 21.287], [4.7, 1.576, 24.774], [9.95, 9.488, 25.863], [1.197, 1.573, 24.762], [9.938, 2.988, 24.283], [0.124, 10.539, 13.777], [1.166, 6.357, 19.267], [0.647, 9.231, 19.134], [8.198, 2.946, 26.246], [4.7, 6.824, 24.773], [7.866, 10.438, 18.972], [2.951, 9.487, 25.867], [6.46, 8.24, 24.288], [2.953, 8.233, 24.284], [2.952, 10.957, 24.476], [4.694, 5.385, 26.305], [0.879, 4.42, 22.271], [7.368, 4.992, 18.571], [1.199, 8.191, 26.232], [4.693, 1.727, 22.691], [10.032, 2.674, 22.086], [4.802, 8.077, 18.998], [8.209, 8.196, 26.245], [6.449, 5.712, 24.491], [2.455, 5.341, 14.475], [8.197, 1.58, 24.768], [1.199, 6.819, 24.766], [4.733, 5.595, 20.862], [4.692, 2.942, 26.25], [8.413, 2.625, 20.169], [4.705, 8.192, 26.243], [8.199, 5.39, 26.301], [9.948, 5.706, 24.48], [4.54, 4.165, 22.317], [6.455, 9.489, 25.873], [9.945, 4.236, 25.872], [1.2, 10.633, 26.287], [3.284, 3.949, 15.767], [5.134, 3.817, 17.429], [6.145, 7.495, 20.37], [9.628, 10.051, 16.413], [5.044, 1.362, 17.109], [2.456, 0.364, 14.18], [7.123, 9.31, 14.938], [8.053, 0.719, 20.554], [2.621, 2.01, 15.258], [8.182, 6.983, 22.693], [0.815, 2.727, 20.368], [8.476, 2.864, 13.095], [0.455, 0.806, 16.89], [5.416, 9.09, 17.34], [3.653, 6.936, 12.593], [6.116, 2.675, 16.247], [4.96, 5.884, 15.747], [1.738, 9.999, 16.025], [9.894, 4.302, 18.844], [9.176, 6.27, 20.362], [8.813, 1.328, 14.378], [6.221, 1.456, 20.724], [0.279, 7.539, 16.795], [6.131, 5.64, 17.038], [7.491, 1.43, 16.04], [3.033, 1.823, 20.627], [1.269, 7.819, 18.244], [4.967, 6.094, 18.542], [0.088, 8.607, 14.892], [7.541, 9.788, 21.589], [8.452, 4.6, 19.892], [4.762, 6.852, 22.589], [4.28, 10.077, 19.272], [9.82, 7.98, 12.874], [7.473, 9.332, 16.971], [10.371, 9.814, 11.796], [10.371, 2.072, 15.804], [2.101, 4.002, 17.496], [10.282, 1.22, 18.474]]}, "run_times": ["melt and quench of 2 cells with the learned potential PET-MAD, 64 runs (183 atoms): 2,363 to 5,221 s each on 4 vCPUs (AMD EPYC, Intel Xeon).", "r²SCAN relaxation in VASP, 128 runs (183 atoms): 1,918 to 6,652 s each on 16 vCPUs (AMD EPYC, Intel Xeon).", "HSE06 single point in VASP, 4 runs (183 atoms): 1,917 to 3,871 s each on 16 vCPUs (AMD EPYC)."]}